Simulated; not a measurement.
{"formula": "CaTi2S4", "space_group": "P-1", "property": "orbital make-up of the electronic states", "method": {"name": "r²SCAN, with Löwdin's projections of the states", "program": "our DFT code", "known_error": "In our tests on 61 crystals, our DFT code and VASP agreed within 0.05 eV on a centre and 1 point on a share nine times in ten, but another choice of orbitals often changes a share by 10 to 60% of itself, and typically moves a centre by 0.1 eV, or by 0.3 for an early metal's d and 0.7 for a metal's p."}, "notes": ["Our DFT code projects the states on free atoms' orbitals, made orthogonal by Löwdin's method, and our own script averages over energy, so counts and shares are approximate.", "A shell's centre is the mean energy of the middle 80% of its filled states, over all its element's atoms, and its marks are the means around their 10% and 90% points. Its count includes its share of the bonds, so a formally empty shell has one too.", "Energies are from the Fermi level, and states are counted down to −17 eV. A shell may have gaps between its marks, so its centre is a mean and needn't be a level. Weight in a distant band can pull a mark far out, and the centre too.", "Densities of states are of both spins, and are converged to about 5%, except beside narrow peaks and in dips. Those at the Fermi level are averaged over about 0.1 eV, so beside a steep edge they take in its tail.", "The rest of the states lies in shells that aren't named, such as most elements' outer s, or in no orbital, as between the atoms. Most metals' empty p shells aren't projected on, so their neighbours' counts and shares take in part of that weight.", "The empty d shell of Ca is projected on for the shares, and not for the counts.", "The d shell of Ca is wide enough to take in part of the neighbours' states, so its weight at the Fermi level can be too high.", "The remaining notes are on the crystal's structure and ground state.", "Without a U, r²SCAN can turn an insulating sulfide or selenide with moments into a metal, as r²SCAN did GaV₄S₈ in our tests, though most such metals had no gap in HSE06 either.", "r²SCAN can give a metal moments that are too large, or that the real one lacks, and can choose the wrong order."], "structure": {"cell": {"a": 6.846, "b": 7.029, "c": 7.046, "alpha": 61.54, "beta": 74.97, "gamma": 75.31}, "sites": [["Ca", "1a", 0, 0, 0], ["Ca", "1g", 0, 0.5, 0.5], ["Ti", "2i", 0.496, 0.2584, 0.754], ["Ti", "2i", 0.4993, 0.2665, 0.2439], ["S", "2i", 0.2749, 0.619, 0.1158], ["S", "2i", 0.2845, 0.6231, 0.616], ["S", "2i", 0.2858, 0.1175, 0.6185], ["S", "2i", 0.2901, 0.1198, 0.1203]], "relaxed_in": "r²SCAN", "starting_structure": "a calculated one from the Materials Project"}, "values": {"filled_shells": {"Ti 3d": {"electrons_per_atom": 2.7, "centre_eV": -3.05, "lower_mark_eV": null, "upper_mark_eV": -0.3}, "S 3p": {"electrons_per_atom": 4.9, "centre_eV": -3.98, "lower_mark_eV": -5.5, "upper_mark_eV": -2.4}}, "states_at_the_fermi_level_per_eV_per_atom": 0.2, "mean_states_per_eV_per_atom_in_ranges_from_the_fermi_level": {"−1.5 to 0 eV": 0.19, "−0.3 to 0 eV": 0.36, "0 to 0.3 eV": 0.33, "0 to 1.5 eV": 0.67}, "shares_at_the_fermi_level_percent": {"Ti 3d": 82, "S 3p": 13, "Ca 3d": 2, "the rest": 3}, "states_at_the_fermi_level_per_eV_per_atom_of_its_element": {"Ca 3d": 0.029, "Ti 3d": 0.58, "S 3p": 0.045}}, "ground_state": {"method": "r²SCAN", "program": "our DFT code", "energy_above_hull_meV_per_atom": 52, "magnetic_order": "antiferromagnetic"}, "notes_on_the_results": {"notes": ["Part of Ti 3d lies far down, among the s bands, which pull its lower mark down to −7.7 eV, so that isn't given as a value.", "Within 1.5 eV of the Fermi level the density of states, per eV and atom and averaged over about 0.1 eV, is highest (1.05) at +0.80 eV. It stays above half of that from +0.28 to +1.33 eV. Unaveraged, it is under 0.002, as in a gap or a very light band, from about −1.33 to −0.88 eV.", "The remaining notes are on the crystal's structure and ground state.", "The crystal's relaxation began in space group P2/m with 7 atoms in the primitive cell, and didn't keep that symmetry.", "Against the structure on which the magnetic orders were first compared, the lowest one's relaxation shifts atoms by up to 0.10 Å."]}, "run_times": {"this_property": ["Our DFT code, r²SCAN single point with density of states, 2 runs (28 atoms, 100 k-points, 560-point k-mesh for the density of states, spin-polarised): 5.5 to 7.8 min each on 16 vCPUs (AMD EPYC).", "Of these, the runs added for the analysis of the shells (methods run: r²SCAN) used 88 vCPU-minutes.", "Of these, the runs added for the analysis of the Fermi level (methods run: r²SCAN) used 2.1 vCPU-hours.", "A calculation may also rest on runs that weren't added for it."]}}